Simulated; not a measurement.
{"formula": "Lu2W3O12", "space_group": "C2/c", "property": "dielectric response", "method": {"name": "r²SCAN perturbation theory, at 0 K", "program": "dft", "known_error": "In our tests against measurements, in r²SCAN, electronic permittivities under 5, in transition metals' compounds, were typically 10% off (4 crystals), and static ones under 20 were 4% off (85, mostly measured at room temperature)."}, "notes": ["The indices and the reflectance, at normal incidence, hold well below the gap and above the vibrations, and the polarisability is by Clausius and Mossotti's relation. A single permittivity is a mean over directions, and the single index and the reflectance follow from the mean electronic permittivity. The principal indices are listed lowest first, and the birefringence is their spread.", "Tensors have x along a and y in the plane of a and b, and a Born tensor is that of the atom at its site's listed position, with a row for each direction of the field. An element's sites are numbered in the structure's order.", "The listed frequencies are harmonic, at Γ and transverse, with each degenerate set given once. Stability away from Γ wasn't calculated.", "The values leave out spin–orbit coupling.", "The remaining notes are on the crystal's structure and ground state.", "In a wide-gap oxide of Ti, V, Nb, Ta, Mo or W, the gap in r²SCAN is typically 0 to 15% below the measured edge of absorption, by our tests."], "structure": {"cell": {"a": 7.497, "b": 11.179, "c": 11.154, "beta": 109.21}, "sites": [["Lu", "8f", 0.1661, 0.1234, 0.0919], ["W", "4e", 0, 0.8699, 0.25], ["W", "8f", 0.1478, 0.3902, 0.5548], ["O", "8f", 0.0517, 0.2806, 0.4399], ["O", "8f", 0.0636, 0.4618, 0.9217], ["O", "8f", 0.1307, 0.0483, 0.4575], ["O", "8f", 0.1304, 0.2073, 0.8954], ["O", "8f", 0.1726, 0.0379, 0.7216], ["O", "8f", 0.2243, 0.3147, 0.7048]], "relaxed_in": "r²SCAN", "starting_structure": "a calculated one from the Materials Project"}, "values": {"static_permittivity": 11.4, "electronic_permittivity": 4.01, "ionic_permittivity": 7.38, "refractive_index": 2.0, "principal_refractive_indices": [1.98, 2.002, 2.029], "birefringence": 0.049, "reflectance_below_the_gap": 0.112, "electronic_polarisability_Å3_per_formula_unit": 26.4, "static_permittivity_tensor": [[12.3, 0, 0.7], [0, 10.5, 0], [0.7, 0, 11.4]], "electronic_permittivity_tensor": [[4.06, 0, 0.09], [0, 4.01, 0], [0.09, 0, 3.98]], "born_charges_e": [{"site": "Lu", "mean": 4.41, "tensor": [[4.53, 0.18, -0.27], [-0.11, 4.11, -0.29], [0.22, -0.06, 4.59]]}, {"site": "W1", "mean": 4.88, "tensor": [[4.39, 0, 0.64], [0, 5.12, 0], [-0.25, 0, 5.12]]}, {"site": "W2", "mean": 5.18, "tensor": [[5.56, -0.13, 0.46], [-0.2, 5.14, -0.3], [0.15, -0.69, 4.82]]}, {"site": "O1", "mean": -1.71, "tensor": [[-1.13, -0.25, -0.36], [-0.46, -2.49, -1.16], [-0.33, -1.06, -1.51]]}, {"site": "O2", "mean": -2.08, "tensor": [[-3.11, -0.64, 0.08], [-0.71, -1.94, -0.62], [-0.11, -0.82, -1.18]]}, {"site": "O3", "mean": -2.25, "tensor": [[-3.71, -0.69, 0.06], [-0.58, -1.87, 0.2], [0.08, 0.05, -1.19]]}, {"site": "O4", "mean": -2.13, "tensor": [[-1.26, -0.4, -0.45], [-0.44, -2.02, -0.77], [-0.38, -0.76, -3.12]]}, {"site": "O5", "mean": -1.77, "tensor": [[-2.0, 1.2, 0.24], [1.08, -2.0, -0.35], [0.35, -0.31, -1.31]]}, {"site": "O6", "mean": -2.08, "tensor": [[-1.07, -0.39, -0.08], [-0.22, -1.51, 0.92], [0.14, 0.76, -3.66]]}], "infrared_active_frequencies_cm-1": [43, 59, 81, 89, 97, 101, 113, 118, 129, 152, 157, 157, 178, 187, 208, 224, 231, 232, 264, 278, 280, 307, 319, 327, 331, 351, 363, 374, 387, 403, 410, 428, 432, 437, 475, 490, 662, 663, 734, 744, 758, 782, 823, 861, 879, 940, 942, 946], "permittivity_that_each_adds": [0.04, 0.0, 0.0, 0.21, 0.1, 0.19, 0.09, 0.15, 0.0, 1.01, 0.37, 1.29, 0.34, 0.1, 0.01, 0.01, 0.37, 0.05, 0.09, 0.41, 0.13, 0.08, 0.19, 0.2, 0.0, 0.06, 0.06, 0.1, 0.11, 0.0, 0.0, 0.0, 0.1, 0.02, 0.04, 0.07, 0.0, 0.56, 0.2, 0.13, 0.08, 0.14, 0.15, 0.07, 0.0, 0.0, 0.03, 0.01], "other_optical_frequencies_cm-1": [73, 79, 86, 87, 103, 107, 121, 124, 126, 134, 140, 152, 156, 170, 174, 185, 188, 209, 235, 237, 251, 281, 284, 286, 304, 309, 337, 354, 355, 367, 387, 394, 408, 415, 417, 421, 431, 540, 542, 743, 746, 760, 770, 802, 811, 833, 848, 905, 931, 935, 952], "highest_polar_longitudinal_frequency_cm-1": 971}, "ground_state": {"method": "r²SCAN", "program": "dft", "energy_above_hull_meV_per_atom": 0, "magnetic_order": "none"}, "notes_on_the_results": {"notes": ["Of the 7.38 that the ions add to the mean permittivity, 1.29 comes from the vibration at 157 cm⁻¹ (kinetic energy 48% Lu, 28% O and 24% W) and 1.01 from that at 153 cm⁻¹ (56% Lu, 25% W and 19% O). The lowest vibration that adds 0.1 or more is at 89 cm⁻¹ (72% W, 14% O and 13% Lu), and adds 0.21. The polar vibrations' mean frequency, weighted by what each adds and taken over inverse squares, is 180 cm⁻¹. That leaves out those under 89 cm⁻¹, which together add only 0.04.", "The lowest optical vibration's kinetic energy is 50% W, 33% Lu and 17% O, and the highest one's 99% O.", "The structure's symmetry forbids piezoelectricity."]}, "run_times": {"this_property": ["r²SCAN DFPT Γ-point phonons, permittivity and Born charges with their ground state (34 atoms, 24 k-points, further k-points of its own for the field's response): 3.0 min on 16 vCPUs (Intel Xeon)."]}}